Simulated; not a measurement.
{"series": "The ions of IrH₂₋ₙClₙ, in the gas", "what_changes": "the number of H ligands that Cl replaces, n", "about": "These values are gathered from the members' own records, and the series may have further members that aren't given here. A pair of members is compared in the methods that have both. The methods disagree on it if two put it in opposite orders, each by more than any stated margin, and it's otherwise too close to tell if one is within that margin. Signs are counted likewise. A percentage is null where the mean size is within the margin. Agreement between methods doesn't show that they're right.", "quantities": [{"quantity": "the vertical ionisation energy, in eV", "methods_and_checks": ["Single points in PySCF, in a triple-zeta basis with diffuse functions (quadruple zeta for CCSD(T)), on ωB97X-D3(BJ) structures, with a shared spin–orbit shift and, unless the value is vertical, zero-point energy. A member may never have been made. The check that follows covers only the members that are marked as within it. On 24 measured vertical ionisation energies of transition metals' compounds (d⁰ and d¹⁰ halides and oxides, metallocenes and two carbonyls), ωB97M-V is off by a mean of 0.22 eV (2.3%), which passes the limit of 5% that was set beforehand, as do its trends."], "members": [{"member": "IrH2", "ωB97M-V": 8.82, "PBE0-D3(BJ)": 8.82, "r²SCAN-D4": 8.84, "B2GP-PLYP-D3(BJ)": 8.87, "CCSD(T)": 8.83}, {"member": "IrHCl", "ωB97M-V": 9.17, "PBE0-D3(BJ)": 9.08, "r²SCAN-D4": 9.01, "B2GP-PLYP-D3(BJ)": 9.19, "CCSD(T)": 9.13}, {"member": "IrCl2", "ωB97M-V": 10.1, "PBE0-D3(BJ)": 9.8, "r²SCAN-D4": 9.73, "B2GP-PLYP-D3(BJ)": 9.91, "CCSD(T)": 10.0}], "agreement": {"margin": 0.05, "all methods": {"on_each_member's_sign": {"agree": 3, "disagree": 0}, "on_each_pair's_order": {"agree": 3, "disagree": 0}}, "PBE0-D3(BJ) against ωB97M-V": {"on_each_member's_sign": {"agree": 3, "disagree": 0}, "on_each_pair's_order": {"agree": 3, "disagree": 0}, "mean_difference": -0.13, "mean_absolute_difference_as_percent_of_the_mean_size": 1.4, "mean_absolute_difference_in_changes_between_members_as_percent_of_their_mean_size": 23.4}, "r²SCAN-D4 against ωB97M-V": {"on_each_member's_sign": {"agree": 3, "disagree": 0}, "on_each_pair's_order": {"agree": 3, "disagree": 0}, "mean_difference": -0.17, "mean_absolute_difference_as_percent_of_the_mean_size": 2.0, "mean_absolute_difference_in_changes_between_members_as_percent_of_their_mean_size": 30.5}, "B2GP-PLYP-D3(BJ) against ωB97M-V": {"on_each_member's_sign": {"agree": 3, "disagree": 0}, "on_each_pair's_order": {"agree": 3, "disagree": 0}, "mean_difference": -0.04, "mean_absolute_difference_as_percent_of_the_mean_size": 0.9, "mean_absolute_difference_in_changes_between_members_as_percent_of_their_mean_size": 18.7}, "CCSD(T) against ωB97M-V": {"on_each_member's_sign": {"agree": 3, "disagree": 0}, "on_each_pair's_order": {"agree": 3, "disagree": 0}, "mean_difference": -0.0433, "mean_absolute_difference_as_percent_of_the_mean_size": 0.5, "mean_absolute_difference_in_changes_between_members_as_percent_of_their_mean_size": 8.6}}}, {"quantity": "the adiabatic ionisation energy, in eV", "methods_and_checks": ["Single points in PySCF, in a triple-zeta basis with diffuse functions (quadruple zeta for CCSD(T)), on ωB97X-D3(BJ) structures, with a shared spin–orbit shift and, unless the value is vertical, zero-point energy. A member may never have been made. Each ion has the lowest form that any start reached. Other isomers weren't searched for, and may lie lower. The check that follows covers only the members that are marked as within it. On 23 measured adiabatic ionisation energies of transition metals' compounds (small oxides, carbonyls, Cp compounds and three monofluorides), ωB97M-V is off by a mean of 0.22 eV (2.9%), which passes the limit of 5% that was set beforehand, as do its trends."], "members": [{"member": "IrH2", "ωB97M-V": 8.74, "PBE0-D3(BJ)": 8.77, "r²SCAN-D4": 8.8, "B2GP-PLYP-D3(BJ)": 8.8, "CCSD(T)": 8.78}, {"member": "IrHCl", "ωB97M-V": 9.06, "PBE0-D3(BJ)": 8.97, "r²SCAN-D4": 8.92, "B2GP-PLYP-D3(BJ)": 9.05, "CCSD(T)": 9.03}, {"member": "IrCl2", "ωB97M-V": 10.08, "PBE0-D3(BJ)": 9.77, "r²SCAN-D4": 9.72, "B2GP-PLYP-D3(BJ)": 9.89, "CCSD(T)": 9.98}], "agreement": {"margin": 0.05, "all methods": {"on_each_member's_sign": {"agree": 3, "disagree": 0}, "on_each_pair's_order": {"agree": 3, "disagree": 0}}, "PBE0-D3(BJ) against ωB97M-V": {"on_each_member's_sign": {"agree": 3, "disagree": 0}, "on_each_pair's_order": {"agree": 3, "disagree": 0}, "mean_difference": -0.123, "mean_absolute_difference_as_percent_of_the_mean_size": 1.5, "mean_absolute_difference_in_changes_between_members_as_percent_of_their_mean_size": 25.4}, "r²SCAN-D4 against ωB97M-V": {"on_each_member's_sign": {"agree": 3, "disagree": 0}, "on_each_pair's_order": {"agree": 3, "disagree": 0}, "mean_difference": -0.147, "mean_absolute_difference_as_percent_of_the_mean_size": 2.0, "mean_absolute_difference_in_changes_between_members_as_percent_of_their_mean_size": 31.3}, "B2GP-PLYP-D3(BJ) against ωB97M-V": {"on_each_member's_sign": {"agree": 3, "disagree": 0}, "on_each_pair's_order": {"agree": 3, "disagree": 0}, "mean_difference": -0.0467, "mean_absolute_difference_as_percent_of_the_mean_size": 0.9, "mean_absolute_difference_in_changes_between_members_as_percent_of_their_mean_size": 18.7}, "CCSD(T) against ωB97M-V": {"on_each_member's_sign": {"agree": 3, "disagree": 0}, "on_each_pair's_order": {"agree": 3, "disagree": 0}, "mean_difference": -0.03, "mean_absolute_difference_as_percent_of_the_mean_size": 0.6, "mean_absolute_difference_in_changes_between_members_as_percent_of_their_mean_size": 10.4}}}, {"quantity": "the adiabatic electron affinity, in eV", "methods_and_checks": ["Single points in PySCF, in a triple-zeta basis with diffuse functions (quadruple zeta for CCSD(T)), on ωB97X-D3(BJ) structures, with a shared spin–orbit shift and, unless the value is vertical, zero-point energy. A member may never have been made. Each ion has the lowest form that any start reached. Other isomers weren't searched for, and may lie lower. The check that follows covers only the members that are marked as within it. On 36 measured adiabatic electron affinities of transition metals' compounds (mostly oxides and carbonyls, with only two halides), ωB97M-V is off by a mean of 0.20 eV (9.8%), which passes the limit of 12% that was set beforehand, as do its trends."], "members": [{"member": "IrH2", "note": "The methods disagree on the spin of IrH2⁻: the triplet is lower in ωB97M-V, by up to 0.03 eV. The relaxed IrH2⁻ is taken as the singlet in every method.", "ωB97M-V": 0.74, "PBE0-D3(BJ)": 0.82, "r²SCAN-D4": 0.91, "B2GP-PLYP-D3(BJ)": 1.02, "CCSD(T)": 1.07}, {"member": "IrHCl", "ωB97M-V": 2.72, "PBE0-D3(BJ)": 2.6, "r²SCAN-D4": 2.68, "B2GP-PLYP-D3(BJ)": 2.7, "CCSD(T)": 2.72}, {"member": "IrCl2", "ωB97M-V": 3.04, "PBE0-D3(BJ)": 2.94, "r²SCAN-D4": 2.88, "B2GP-PLYP-D3(BJ)": 3.06, "CCSD(T)": 3.06}], "agreement": {"margin": 0.05, "all methods": {"on_each_member's_sign": {"agree": 3, "disagree": 0}, "on_each_pair's_order": {"agree": 3, "disagree": 0}}, "PBE0-D3(BJ) against ωB97M-V": {"on_each_member's_sign": {"agree": 3, "disagree": 0}, "on_each_pair's_order": {"agree": 3, "disagree": 0}, "mean_difference": -0.0467, "mean_absolute_difference_as_percent_of_the_mean_size": 4.6, "mean_absolute_difference_in_changes_between_members_as_percent_of_their_mean_size": 8.7}, "r²SCAN-D4 against ωB97M-V": {"on_each_member's_sign": {"agree": 3, "disagree": 0}, "on_each_pair's_order": {"agree": 3, "disagree": 0}, "mean_difference": -0.01, "mean_absolute_difference_as_percent_of_the_mean_size": 5.7, "mean_absolute_difference_in_changes_between_members_as_percent_of_their_mean_size": 14.3}, "B2GP-PLYP-D3(BJ) against ωB97M-V": {"on_each_member's_sign": {"agree": 3, "disagree": 0}, "on_each_pair's_order": {"agree": 3, "disagree": 0}, "mean_difference": 0.0933, "mean_absolute_difference_as_percent_of_the_mean_size": 4.9, "mean_absolute_difference_in_changes_between_members_as_percent_of_their_mean_size": 13.0}, "CCSD(T) against ωB97M-V": {"on_each_member's_sign": {"agree": 3, "disagree": 0}, "on_each_pair's_order": {"agree": 3, "disagree": 0}, "mean_difference": 0.117, "mean_absolute_difference_as_percent_of_the_mean_size": 5.4, "mean_absolute_difference_in_changes_between_members_as_percent_of_their_mean_size": 14.3}}}, {"quantity": "the peak of the total cross section for ionisation by electrons, in Å²", "methods_and_checks": ["The binary-encounter-Bethe (BEB) model, on PySCF's Hartree–Fock orbitals with its threshold moved to DFT's ionisation energy, or on G₀W₀'s levels from ωB97X-D3(BJ). Both have core potentials beyond Ne. On 1 measured peak cross section of a transition metal's compound, BEB on Hartree–Fock's levels is off by 0.30 Å² (2.0%), but that is too few to judge."], "members": [{"member": "IrH2", "BEB on Hartree–Fock's levels": 7.87, "BEB on G₀W₀'s levels": 8.93}, {"member": "IrHCl", "BEB on Hartree–Fock's levels": 9.84, "BEB on G₀W₀'s levels": 11.4}, {"member": "IrCl2", "BEB on Hartree–Fock's levels": 10.7, "BEB on G₀W₀'s levels": 12.7}], "agreement": {"BEB on G₀W₀'s levels against BEB on Hartree–Fock's levels": {"on_each_member's_sign": {"agree": 3, "disagree": 0}, "on_each_pair's_order": {"agree": 3, "disagree": 0}, "mean_difference": 1.54, "mean_absolute_difference_as_percent_of_the_mean_size": 16.3, "mean_absolute_difference_in_changes_between_members_as_percent_of_their_mean_size": 33.2}}}, {"quantity": "the mean static electronic polarisability, in Å³", "methods_and_checks": ["ωB97M-V without its VV10 term, in PySCF, with all electrons in x2c-TZVPPall and diffuse functions. The polarisability is the electronic part alone, from the dipole in small static fields. The check that follows covers only the members that are marked as within it. On 16 measured polarisabilities (of hydrides, halides, three metallocenes and OsO4), ωB97M-V is off by a mean of 0.31 Å³ (3.6%), which passes the limit of 6% that was set beforehand, as do its trends."], "members": [{"member": "IrH2", "ωB97M-V": 5.78}, {"member": "IrHCl", "note": "It has no value, since the dipole didn't change linearly with the field."}, {"member": "IrCl2", "ωB97M-V": 10.2}]}]}